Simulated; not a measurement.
{"formula": "LaOCl", "space_group": "P4/nmm", "property": "the gap and the moments in a hybrid functional", "method": {"name": "a hybrid functional, starting from the crystal as relaxed in r²SCAN", "program": "dft", "settings": {"hybrid": "PBE0"}, "run_in": "PBE0", "as_run": ["The DFT code calculated the crystal as relaxed in r²SCAN, with no atom moved, in PBE0, which has 25% exact exchange at every range, with the rest of exchange and correlation from PBE."], "in_general": "Bands and any moments are made self-consistent in the hybrid from the ground state's magnetic order, with atoms held and without spin–orbit coupling. The less a crystal screens, the more exact exchange it needs. In our tests against 125 nonmagnetic solids' measured gaps, HSE06 was mostly nearer where PBE0 gave under 5 eV, which averaged 0.5 too wide. PBE0 was nearer above. Beyond 6.5 eV both fell short. The DFT code gives the levels and the moments, and our own scripts find the band edges among them."}, "notes": ["The DFT code calculated the crystal as relaxed in r²SCAN, with no atom moved, in PBE0, which has 25% exact exchange at every range, with the rest of exchange and correlation from PBE."], "values": {"band_gap_by_PBE0_in_eV": 6.44}, "structure": {"origin_choice": 2, "cell": {"a": 4.119, "c": 6.947}, "sites": [["La", "2c", 0.25, 0.25, 0.1744], ["O", "2a", 0.75, 0.25, 0], ["Cl", "2c", 0.25, 0.25, 0.6317]], "relaxed_in": "r²SCAN", "starting_structure": "a measured one from the Crystallography Open Database"}, "notes_on_the_results": {"notes": ["Band gap (PBE0): 6.44 eV, direct, at Γ. r²SCAN's own gap is 4.56 eV, and direct."]}, "run_times": {"this_calculation": ["PBE0 single point with band energies (6 atoms, 75 k-points, bands at 7 k-points): 8 s on 16 vCPUs (AMD EPYC)."]}}